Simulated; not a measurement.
{"formula": "La3Ir2Zn9", "space_group": "Immm", "property": "relaxed structure and formation energy", "method": {"name": "r²SCAN", "program": "dft", "known_error": "On alloys and other crystals with few anions or none in our tests, it missed measured formation enthalpies by 0.05 eV per atom and volumes by 1.5% on average. Its competing phases and elements may have used any of our builds. Put on one zero, their energies agreed within 0.13 meV per atom in nine of ten, but about one magnetic run in fifty ended in another state."}, "notes": ["The values with spin–orbit coupling rest on a further run, with no atom moved. All the others leave it out.", "The hull is built from a list of measured and predicted phases of these elements, in the same method. Most of those were relaxed by a learned potential and then loosely by DFT, which in a few left the potential's cell as it was.", "In our tests the cohesive energies of 22 transition metals missed by 0.4 eV per atom on average, and a compound carries its elements' errors in proportion.", "The states at the Fermi level are averaged over about 0.1 eV.", "A label such as La1 counts that element's sites, in the structure's order.", "The formation energy is relative to double hcp La, fcc Ir and hcp Zn.", "Our list of phases has no other structure of this formula, so none was compared."], "values": {"formation_energy_eV_per_atom": -0.416, "energy_above_hull_meV_per_atom": 61, "cohesive_energy_eV_per_atom": 3.22, "band_gap_eV": 0.0, "states_at_fermi_level_per_eV_per_atom": 0.57, "unenhanced_sommerfeld_coefficient_mJ_per_K2_per_mol_of_atoms": 1.35, "density_g_per_cm3": 8.75, "volume_Å3_per_atom": 18.83, "magnetic_order": "none", "formation_energy_with_spin_orbit_eV_per_atom": -0.414, "band_gap_with_spin_orbit_eV": 0.0, "states_at_fermi_level_with_spin_orbit_per_eV_per_atom": 0.56, "dimensions_of_bonding": 3, "is_polar": false, "nearest_neighbours_Å": {"Zn–Zn": 2.55, "Ir–Zn": 2.58, "La–Zn": 3.04}, "neighbours": {"La1": "12 Zn (4 at 3.04 and 8 at 3.42 Å) and 4 Ir at 3.37 Å", "La2": "14 Zn at 3.08 to 3.64 Å and 2 Ir at 3.19 Å", "Ir": "8 Zn (2 at 2.58, 4 at 2.69 and 2 at 2.96 Å) and 4 La (2 at 3.19 and 2 at 3.37 Å)", "Zn1": "4 Zn at 2.55 Å, 4 Ir at 2.96 Å and 4 La at 3.29 Å [cuboctahedron]", "Zn2": "5 Zn at 2.55 to 3.17 Å, 2 Ir at 2.69 Å and 4 La (1 at 3.04, 2 at 3.08 and 1 at 3.64 Å)", "Zn3": "1 Ir at 2.58 Å, 4 Zn (2 at 2.59, 1 at 2.70 and 1 at 2.83 Å) and 5 La (2 at 3.17, 1 at 3.25 and 2 at 3.42 Å)"}, "lowest_mixture_of_other_formulas": [{"formula": "LaZn4", "space_group": "Cmcm", "share_of_atoms": 0.476, "formation_energy_eV_per_atom": -0.372, "structure_is_from": "the Materials Project"}, {"formula": "LaIrZn2", "space_group": "Pnma", "share_of_atoms": 0.381, "formation_energy_eV_per_atom": -0.572, "structure_is_from": "Alexandria"}, {"formula": "LaIr2Zn3", "space_group": "P6/mmm", "share_of_atoms": 0.143, "formation_energy_eV_per_atom": -0.569, "structure_is_from": "Alexandria"}], "energy_above_that_mixture_meV_per_atom": 61}, "structure": {"cell": {"a": 4.338, "b": 9.2, "c": 13.214}, "sites": [["La", "2a", 0, 0, 0], ["La", "4i", 0, 0, 0.3131], ["Ir", "4h", 0, 0.219, 0.5], ["Zn", "2d", 0.5, 0, 0.5], ["Zn", "8l", 0, 0.2826, 0.1199], ["Zn", "8l", 0, 0.3531, 0.3285]], "relaxed_in": "r²SCAN", "before_relaxation": {"source": "a calculated one from the Alexandria database", "space_group": "Immm", "cell": {"a": 4.415, "b": 9.349, "c": 13.08}, "sites": [["La", "2a", 0, 0, 0], ["La", "4i", 0, 0, 0.3126], ["Ir", "4h", 0, 0.2047, 0.5], ["Zn", "2d", 0.5, 0, 0.5], ["Zn", "8l", 0, 0.2815, 0.1216], ["Zn", "8l", 0, 0.3566, 0.3326]]}}, "notes_on_the_results": {"notes": ["DFT reaches this structure both by itself and after a learned potential has taken the relaxation's first steps. No distortion of lower symmetry was looked for, except any that an order of spins or orbitals brings, so the crystal may be unstable against one.", "No lower state came from starting with parallel or opposed spins."]}, "run_times": {"relaxation_and_ground_state": ["The learned potential PET-MAD, first guess at the structure, which DFT may not use (14 atoms): 12 s on 4 vCPUs (Intel Xeon).", "r²SCAN single point, 5 runs (14 atoms): from 18 s (135 k-points, light settings) to 21 s (192 k-points, light settings) on 4 vCPUs, summing to 98 s.", "r²SCAN single point, 10 runs: from 10 s (14 atoms, 135 k-points, spin-polarised, light settings) to 40 s (28 atoms, 72 k-points, spin-polarised, light settings) on 16 vCPUs, summing to 3.1 min.", "r²SCAN relaxation, 2 runs (14 atoms, 135 k-points): 14 s (7 steps) and 15 s (6 steps) on 16 vCPUs (AMD EPYC).", "r²SCAN relaxation (14 atoms, 48 k-points, 4 steps): 16 s on 4 vCPUs (Intel Xeon).", "r²SCAN single point with band energies (14 atoms, 189 k-points, bands at 161 k-points): 13 s on 16 vCPUs (AMD EPYC).", "r²SCAN single point with density of states (14 atoms, 135 k-points, 1,080-point k-mesh for the density of states): 18 s on 16 vCPUs (AMD EPYC).", "r²SCAN+SOC single point with density of states (14 atoms, 135 k-points, 1,080-point k-mesh for the density of states): 54 s on 16 vCPUs (AMD EPYC).", "Together these used 89 vCPU-minutes."]}}